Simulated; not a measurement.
{"formula": "YAlGe2", "space_group": "I4/mmm", "property": "plasma frequency and Fermi velocity", "method": {"name": "r²SCAN", "program": "The DFT code and BoltzTraP2 26.3.1", "known_error": "In our tests on 28 metals, its plasma frequencies missed the measured ones by 13% in the median and were mostly too high, most of all in the magnets Fe and FeSn, at 1.7 and 2.6 times the measured."}, "notes": ["BoltzTraP2 interpolated the bands from 302 irreducible k-points. The sums over the Fermi surface are at 300 K, without spin–orbit coupling. The plasma frequency is Drude's, unscreened. All electrons are taken to have one mean free path λ, which isn't calculated. Correlations that make electrons heavier are left out."], "values": {"plasma_frequency_eV": 4.13, "rms_fermi_velocity_1e5_m_per_s": 7.49, "resistivity_times_mean_free_path_1e-16_ohm_m2": 23.1, "lowest_plasma_frequency_eV": 2.53, "highest_plasma_frequency_eV": 4.73, "resistivity_times_mean_free_path_along_best_axis_1e-16_ohm_m2": 18.4, "resistivity_times_mean_free_path_along_worst_axis_1e-16_ohm_m2": 47.8}, "structure": {"cell": {"a": 3.993, "c": 20.287}, "sites": [["Y", "4e", 0, 0, 0.1086], ["Al", "4d", 0, 0.5, 0.25], ["Ge", "4c", 0, 0.5, 0], ["Ge", "4e", 0, 0, 0.3322]], "relaxed_in": "r²SCAN", "starting_structure": "a calculated one from the Alexandria database"}, "ground_state": {"method": "r²SCAN", "program": "dft", "energy_above_hull_meV_per_atom": 71, "magnetic_order": "none"}, "notes_on_the_results": {"notes": ["The plasma frequency is 4.73 eV in the ab plane and 2.53 along c, with a root mean square of 4.13. On their own k-mesh, these sums have 0.24 states per eV and atom at the Fermi level.", "The resistivity times λ is 18.4 × 10⁻¹⁶ Ω m² in the ab plane and 47.8 along c, with a harmonic mean of 23.1."]}, "run_times": {"this_property": ["r²SCAN single point with band energies (8 atoms, 288 k-points, bands at 60 k-points): 14 s on 4 vCPUs (AMD EPYC).", "r²SCAN single point with band energies, 4 runs (8 atoms, 288 k-points): from 6 s (bands at 157 k-points) to 12 s (bands at 320 k-points) on 16 vCPUs (AMD EPYC), summing to 38 s.", "BoltzTraP2, band interpolation and Boltzmann transport, 3 runs (8 atoms, 4 bands): from 7 s (60 irreducible k-points) to 9 s (302 irreducible k-points) on 4 vCPUs (AMD EPYC), summing to 25 s.", "Together these used 13 vCPU-minutes."]}}